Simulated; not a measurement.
{"formula": "Sr2CuRuO6", "space_group": "I4/m", "property": "electric field gradients and quadrupole couplings", "method": {"name": "r²SCAN+U (U = 3 eV on Cu)", "program": "dft", "known_error": "In our tests on 74 crystals, none a known magnet or with a U, 83 quadrupole couplings lay typically 10% from the measured ones, but small ones can be far off, and in four salts with nearly degenerate d orbitals Fe's Mössbauer splittings were mostly 1.6 to 3 times too large."}, "notes": ["The gradients are for atoms at rest. Vzz is the tensor's principal value of largest size. A coupling is the size of eQVzz/h, for the isotope's tabulated quadrupole moment Q (Stone, IAEA, INDC(NDS)-0833, 2021). A site's number counts its element's sites in the structure's order.", "The gradients are those of the magnetic state, whose order, uneven filling of the orbitals or slight distortion can give a site a gradient or an asymmetry that the structure's symmetry forbids. Where it makes a site's atoms differ, the largest is given. An NQR line leaves out the hyperfine field of that order, which would split it.", "The remaining notes are on the crystal's structure and ground state.", "r²SCAN+U can choose the wrong magnetic order, or give one to a crystal that really has none."], "caution": "Some of these results are doubtful; see the notes after them.", "values": {"sites": {"Sr": {"Vzz_1e21_V_per_m2": -3.6, "asymmetry": 0.0, "isotope": "87Sr", "quadrupole_coupling_size_MHz": 26.6, "highest_NQR_line_MHz": 4.43}, "Cu": {"Vzz_1e21_V_per_m2": -17.8, "asymmetry": 0.0, "Vzz_axis": "along c", "isotope": "63Cu", "quadrupole_coupling_size_MHz": 94.6, "highest_NQR_line_MHz": 47.3}, "Ru": {"Vzz_1e21_V_per_m2": -5.94, "asymmetry": 0.0, "isotope": "101Ru", "quadrupole_coupling_size_MHz": 66.0, "highest_NQR_line_MHz": 19.8}, "O1": {"Vzz_1e21_V_per_m2": 6.19, "asymmetry": 0.0, "isotope": "17O", "quadrupole_coupling_size_MHz": 3.83, "highest_NQR_line_MHz": 1.15}, "O2": {"Vzz_1e21_V_per_m2": 7.5, "asymmetry": 0.32, "isotope": "17O", "quadrupole_coupling_size_MHz": 4.64, "highest_NQR_line_MHz": 1.37}}}, "structure": {"cell": {"a": 5.346, "c": 8.499}, "sites": [["Sr", "4d", 0, 0.5, 0.25], ["Cu", "2a", 0, 0, 0], ["Ru", "2b", 0, 0, 0.5], ["O", "4e", 0, 0, 0.2728], ["O", "8h", 0.1994, 0.3074, 0]], "relaxed_in": "r²SCAN+U (U = 3 eV on Cu)", "starting_structure": "a calculated one from the Alexandria database"}, "ground_state": {"method": "r²SCAN+U", "program": "dft", "energy_above_hull_meV_per_atom": 15, "magnetic_order": "ferrimagnetic"}, "notes_on_the_results": {"notes": ["By Löwdin's projections, Cu's d orbitals hold 9.24 electrons, and dxy + dx²−y² − (dxz + dyz)/2 − dz² is −0.63, with z along the axis of Vzz. These counts move charge from anions to cations, so they compare only between sites with like neighbours, and to about 0.03 electron. A positive imbalance makes Vzz more positive, but uneven p orbitals, which aren't counted, often outweigh it.", "At Sr, Ru, O1 and O2, a coarser mesh of k-points may change the gradient by up to a quarter, or by 0.04 × 10²¹ V/m² where it is small.", "The remaining notes are on the crystal's structure and ground state.", "The Cu and Ru ions lie on a symmetry axis and, by a rough count from the net moment, may have their d level partly filled. Uniform strains that split it led to no clearly lower state, but no run started from a Jahn–Teller distortion that alternates from ion to ion. So r²SCAN+U could have missed a gap that needs such a distortion, or an order of the orbitals or charges.", "The electrons with a U may settle in several states, and this is the lowest that a search found in this cell.", "The crystal comes out as a metal with its U, which suits insulators: a U favours moments, and an order of charges or orbitals that would open a gap can be missed.", "The ground state leaves out spin–orbit coupling, which is strong on Ru, and can change or remove the moments, and with them the order and any gap."]}, "run_times": {"this_property": ["r²SCAN+U single point with electric field gradients, 2 runs (10 atoms, spin-polarised): 37 s (12×12×12 k-mesh) and 65 s (15×15×15 k-mesh) on 16 vCPUs (AMD EPYC).", "r²SCAN+U single point (10 atoms, 9×9×9 k-mesh, spin-polarised): 24 s on 16 vCPUs (AMD EPYC).", "Together these used 34 vCPU-minutes."]}}